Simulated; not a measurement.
{"formula": "C14H14ClN3O", "space_group": "P-1", "property": "refractive index and optical absorption", "method": {"name": "r²SCAN+rVV10 by independent particles, moved to HSE06's gap, without excitons, local fields, phonons or spin–orbit coupling", "program": "dft", "known_error": "In our tests on three crystals of molecules or rare-gas atoms the refractive index was 6 to 9% too high, partly because their relaxed cells are denser than the measured ones."}, "notes": ["Local fields, which are strong in a molecule or a molecular ion, would lower the index most along its bonds, and can halve the birefringence, though they hardly changed a carbonate's.", "The onsets rest on HSE06's gap, which is too narrow in such crystals, and leave out excitons, which lower a real edge and so take back much of that error, or reverse it. In our two tests, that gap lay 0.3 and 0.4 eV above the measured edge of absorption.", "Coordinates of k are in the reciprocal axes of the conventional cell.", "The remaining notes are on the crystal's structure and ground state.", "In a crystal of molecules, the gap in r²SCAN+rVV10 was typically 35 to 45% narrower than by G₀W₀ in our tests."], "structure": {"cell": {"a": 7.628, "b": 8.016, "c": 10.443, "alpha": 84.29, "beta": 81.21, "gamma": 85.9}, "sites": [["C", "2i", 0.0152, 0.235, 0.0401], ["C", "2i", 0.0729, 0.1179, 0.1345], ["C", "2i", 0.1386, 0.3279, 0.9558], ["C", "2i", 0.1217, 0.6722, 0.2997], ["C", "2i", 0.1464, 0.4979, 0.2982], ["C", "2i", 0.1644, 0.7543, 0.4014], ["C", "2i", 0.213, 0.398, 0.399], ["C", "2i", 0.2316, 0.6549, 0.5007], ["C", "2i", 0.2527, 0.0957, 0.1448], ["C", "2i", 0.2541, 0.48, 0.5001], ["C", "2i", 0.3193, 0.3053, 0.9626], ["C", "2i", 0.3347, 0.5517, 0.6822], ["C", "2i", 0.375, 0.1886, 0.059], ["C", "2i", 0.4576, 0.3922, 0.8647], ["H", "2i", -0.0228, 0.0433, 0.1991], ["H", "2i", 0.0942, 0.4199, 0.8826], ["H", "2i", 0.1246, 0.7487, 0.9697], ["H", "2i", 0.0688, 0.746, 0.2201], ["H", "2i", 0.1142, 0.4373, 0.2171], ["H", "2i", 0.1449, 0.8892, 0.4036], ["H", "2i", 0.2319, 0.2628, 0.3982], ["H", "2i", 0.3004, 0.8139, 0.6392], ["H", "2i", 0.3014, 0.0049, 0.217], ["H", "2i", 0.3373, 0.2948, 0.6464], ["H", "2i", 0.3952, 0.6544, 0.8374], ["H", "2i", 0.4229, 0.9185, 0.8657], ["H", "2i", 0.4323, 0.5747, 0.089], ["H", "2i", 0.517, 0.3053, 0.7934], ["O", "2i", 0.4468, 0.8307, 0.9358], ["N", "2i", 0.2832, 0.6947, 0.6151], ["N", "2i", 0.3192, 0.4203, 0.6145], ["N", "2i", 0.3913, 0.5448, 0.7965], ["Cl", "2i", 0.3654, 0.0395, 0.693]], "relaxed_in": "r²SCAN+rVV10", "starting_structure": "a measured one from the Crystallography Open Database"}, "values": {"refractive_index_at_long_wavelengths": 1.79, "electronic_permittivity": 3.2, "refractive_index_at_589_nm": 1.84, "refractive_index_at_589_nm_by_polarisation": {"at 43° from a": 1.69, "at 23° from b": 1.8, "at 34° from c": 2.01}, "birefringence_at_long_wavelengths": 0.282, "birefringence_at_589_nm": 0.319, "abbe_number": 22, "onset_of_direct_absorption_at_1_per_μm_eV": 4.61, "onset_above_band_gap_eV": 0.13, "onset_of_direct_absorption_at_10_per_μm_eV": 4.72, "direct_absorption_at_589_nm_per_μm": 0, "efficiency_of_an_ideal_solar_cell_0.5_μm_thick_by_direct_absorption_percent": 0.0}, "ground_state": {"method": "r²SCAN+rVV10", "program": "dft", "energy_above_hull_meV_per_atom": 167, "magnetic_order": "none"}, "notes_on_the_results": {"notes": ["Every transition is moved up by 0.78 eV, which makes the least direct gap 4.49 eV, as in HSE06. That is also its band gap, to within 0.02 eV.", "The transition across r²SCAN+rVV10's least direct gap, at the zone-boundary point k = (0.5, 0, 0.5), is forbidden or nearly so: its Kane energy 2|p|²/m is under 0.01 eV. The first transition at that point whose mean Kane energy is 1 eV or more lies 0.25 eV higher.", "Some polarisation reaches 1 per μm at 4.53 eV, and at 4.81 eV all of them do, a spread of 0.28 eV. The first polarisation lies at 36° from c and the last at 40° from b, 86° apart.", "Up to 11 eV, the mean ε₂, smoothed by 0.1 eV, has peaks of 4.1 at 5.0 eV, 5.3 at 5.6 eV, 4.0 at 6.3 eV and 1.9 at 9.4 eV.", "The remaining notes are on the crystal's structure and ground state.", "Its volume ends 6% smaller than in the measured structure from which it began. The calculation leaves out thermal and zero-point expansion."]}, "run_times": {"this_property": ["HSE06 single point with band energies (66 atoms, 12 k-points, bands at 6 k-points): 26 s on 32 vCPUs (Intel Xeon).", "r²SCAN+rVV10 single point with independent-particle optics (66 atoms, 32 k-points, 8-point k-mesh for the optics, 253 bands, k·p interpolation between the k-points): 1.9 min on 16 vCPUs (Intel Xeon).", "r²SCAN+rVV10 single point with independent-particle optics (66 atoms, 32 k-points, 1 k-point for the optics, 98 empty bands): 64 s on 16 vCPUs (Intel Xeon).", "Together these used 62 vCPU-minutes."]}}